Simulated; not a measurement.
{"formula": "Ca5MnS6", "space_group": "C2/m", "property": "lattice thermal conductivity", "of": {"temperature_K": 600}, "method": {"name": "the phonons' Boltzmann equation with three-phonon, four-phonon and isotope scattering but none by spins, and wave-like tunnelling between branches, on forces from r²SCAN", "program": "The DFT code, phono3py 4.13 and FourPhonon 1.3, with our own scripts for the force constants", "known_error": "In our tests near 300 K, some in PBEsol, crystals that were too anharmonic for this method or had imaginary modes came out at 0.3 to 4 times the measured value."}, "notes": ["The crystal is taken as perfectly ordered, and any mixing of its elements on one kind of site, as in a solid solution, would usually lower the conductivity, and greatly if their masses differ widely.", "The forces are those of the antiferromagnetic state that was calculated, at 0 K. Heat that the spins carry is left out, and so is their scattering of phonons. That scattering would lower the lattice's part, above all where the spins are disordered. In our test at 300 K, MnF₂, MnO and MnTe, and NiO and Fe₂O₃ with a U, came out at 0.7 to 1.4 times their measured conductivities, but Cr₂O₃ at 3.4 times.", "Wavevectors q are in the reciprocal axes of the conventional cell. After ≡ comes the shortest equivalent one.", "The remaining notes are on the crystal's structure and ground state.", "r²SCAN can choose the wrong magnetic order, or give one to a crystal that really has none."], "caution": "Some of these results are doubtful; see the notes after them.", "structure": {"cell": {"a": 6.878, "b": 11.918, "c": 6.876, "beta": 109.46}, "sites": [["Ca", "2a", 0, 0, 0], ["Ca", "4g", 0, 0.333, 0], ["Ca", "4h", 0, 0.1665, 0.5], ["Mn", "2d", 0, 0.5, 0.5], ["S", "4i", 0.2593, 0, 0.7417], ["S", "8j", 0.2425, 0.3387, 0.7438]], "relaxed_in": "r²SCAN", "starting_structure": "a calculated one from the Alexandria database"}, "values": {"conductivity_W_per_m_K": null}, "ground_state": {"method": "r²SCAN", "program": "dft", "energy_above_hull_meV_per_atom": 38, "magnetic_order": "antiferromagnetic"}, "notes_on_the_results": {"notes": ["The conductivity isn't settled, since at 600 K the calculated widths of its phonons are on average 9.1% of their frequencies, and we trust this perturbation theory only up to 8%. Without four-phonon scattering, whose calculated rates are unsure once they are so high, the mean width would be 4.9%. The fitted force constants give no imaginary phonon.", "The solution itself came to 1.93 W/(m K), as a mean over directions. That and the figures below may be far off, and count as no values. In our tests, crystals that were too anharmonic mostly came out at 0.4 to 0.9 times their measured conductivities, but CuI at 4 times. The force constants were fitted to the forces in 58 randomly displaced supercells, with Born charges found by perturbation theory with PBEsol+U, on the crystal as relaxed in that, with a U of 3.9 eV on Mn.", "By direction, the solution came to 1.97 W/(m K) along a, 1.87 along b and 2.00 along c, and its principal values are 1.87, 1.87 and 2.05. The lowest lies 30° from the normal to b and c.", "The heat capacity is 1.83 MJ/(m³ K). In displacements as large as classical thermal motion's, the cubic forces are 24% of the harmonic ones. The strongest bonds set that figure, which says little of a loosely held atom. Over all the modes, most of which carry little heat, the phonons' widths are on average 9.1% of their frequencies, and would be 4.9% without four-phonon scattering. Four-phonon collisions make 29% of the scattering of those that carry the heat.", "Half of the heat is carried by phonons below 61 cm⁻¹, and nine tenths below 261, in a spectrum that reaches 344. Half is carried by free paths of over 5.7 nm, in modes that hold 0.78% of the heat capacity. Half is carried by phonons that are faster than 3.3 km/s, and half by those that live longer than 1.9 ps. These medians follow whichever modes still carry the heat, so more scattering can raise them.", "By frequency, in steps of 50 cm⁻¹ from zero, the shares of the heat are 44, 12, 15, 8, 9 and 8%, with 4% above 300. By branch, counted from the lowest at each wavevector, the first 6 carry 33, 12, 11, 0, 1 and 3%, and the other 30 together 40%.", "These are the 8 modes with the largest shares of the heat on this mesh of 810 wavevectors, each with its number of equivalent wavevectors, its frequency, speed and lifetime, and their joint share: branch 1 at q = (0, 1/5, 0), ×2, 20 cm⁻¹, 3.6 km/s, 75 ps, 5.2%; branch 1 at q = (1/9, 1/5, 0), ×4, 28 cm⁻¹, 3.5 km/s, 36 ps, 4.0%; branch 1 at q = (0, 1/5, 1/9), ×4, 29 cm⁻¹, 3.5 km/s, 34 ps, 3.8%; branch 2 at q = (1/9, 0, −1/9), ×2, 24 cm⁻¹, 3.5 km/s, 57 ps, 3.7%; branch 1 at q = (1/9, 0, −1/9), ×2, 24 cm⁻¹, 3.5 km/s, 57 ps, 3.7%; branch 3 at q = (0, 0, 1/9), ×2, 36 cm⁻¹, 6.2 km/s, 12 ps, 2.4%; branch 3 at q = (1/9, 0, 0), ×2, 36 cm⁻¹, 6.2 km/s, 12 ps, 2.4%; branch 1 at q = (1/9, 1/5, 1/9), ×4, 38 cm⁻¹, 3.3 km/s, 25 ps, 2.1%. The modes nearest Γ also stand for the longer waves that the mesh misses, so their shares, and those of the lowest frequencies, depend on the mesh. The four-phonon rates are sampled at random, so the lifetime and share of a mode that is scattered mostly that way can be far off.", "It would be 35% higher without four-phonon scattering, the same with one isotope of each element, and the same by relaxation times, which treat every collision as resisting the flow. Tunnelling between modes gives 31% of it, or 0.60 W/(m K), which is left out of the shares of the heat above. Our own correction for the longest sound waves, which phono3py's mesh samples poorly, gives 10% of the conductivity. In grains of 100 nm, whose walls scatter every phonon, it is 1.61 W/(m K), or 83% as much. That includes 0.60 W/(m K) of tunnelling, which was calculated again with the walls' scattering added to the modes' widths. Of the heat in those grains, tunnelling aside, half is carried below 128 cm⁻¹ and nine tenths below 282, and the lowest three branches carry 43%. With tunnelling, the conductivity within such a grain is 1.65 W/(m K) along a, 1.51 along b and 1.68 along c. Tunnelling isn't calculated again for the mean values without four-phonon scattering and with one isotope of each element, but is held at 0.60 W/(m K).", "By the fitted force constants, the lowest optical mode at Γ is 93 cm⁻¹, with 82% of its kinetic energy on Mn and 11% on Ca; and the lowest mode of the waves that double the cell, at the zone-boundary point q = (1, 0, 0) ≡ (0, 1, 0), is 80 cm⁻¹, with 87% of its kinetic energy on Mn. A mode can be low because its atoms are heavy, so these shares needn't show which atom is held most loosely.", "At 600 K its phonons are strongly damped. Heat then also shifts their frequencies, which is left out, and can change the value by a third or more. This cell is nearly made up of copies of a smaller one, whose branches it folds together, so tunnelling's share isn't settled. In our test, on structures that a learned potential relaxed and with its forces, practically pure MgO, Si and AlN in cells of 16 to 64 atoms got 11 to 25% less conductivity than in their own cells, and up to 22% of it counted as tunnelling, against under 1%.", "A separate calculation of its harmonic spectrum, by frozen waves, found no imaginary mode at its own wavevectors.", "The remaining notes are on the crystal's structure and ground state.", "Without a U, the gap in r²SCAN of a compound with moments on an open d shell can be several times too narrow."]}, "run_times": {"this_property": ["Drawing of randomly displaced supercells: 2 s on 4 vCPUs (AMD EPYC).", "r²SCAN single point, 62 runs (spin-polarised): from 25 s (72 atoms, 6 k-points) to 1.9 min (120 atoms, 8 k-points) on 16 vCPUs (AMD EPYC), summing to 59 min.", "PBEsol+U single point (24 atoms, 24 k-points, spin-polarised): 20 s on 4 vCPUs (AMD EPYC).", "PBEsol+U single point (24 atoms, 105 k-points, spin-polarised): 17 s on 16 vCPUs (AMD EPYC).", "PBEsol+U relaxation (24 atoms, 24 k-points, spin-polarised, 5 steps): 13 s on 16 vCPUs (AMD EPYC).", "PBEsol+U single point with band energies, 2 runs (24 atoms, 105 k-points, spin-polarised): 34 s (bands at 28 k-points) and 38 s (bands at 56 k-points) on 16 vCPUs (AMD EPYC).", "PBEsol+U DFPT permittivity and Born charges with their ground state (24 atoms, 30 k-points, further k-points of its own for the field's response, spin-polarised): 89 s on 16 vCPUs (AMD EPYC).", "phono3py and FourPhonon, phonon Boltzmann transport with three-phonon scattering and randomly sampled four-phonon processes, after a fit of force constants to given forces (12 atoms, 810 three-phonon q-points): 6.2 min on 16 vCPUs (Intel Xeon).", "Together these used 18 vCPU-hours."]}}